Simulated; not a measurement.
{"formula": "AgGa2Al", "space_group": "R3m", "property": "relaxed structure and formation energy", "method": {"name": "r²SCAN", "program": "dft", "known_error": "On alloys and other crystals with few anions or none in our tests, it missed measured formation enthalpies by 0.05 eV per atom and volumes by 1.5% on average. Its competing phases and elements may have used any of our builds. Put on one zero, their energies agreed within 0.13 meV per atom in nine of ten, but about one magnetic run in fifty ended in another state."}, "notes": ["A learned potential took the relaxation's first steps, and DFT finished it. No distortion of lower symmetry was looked for, except any that an order of spins or orbitals brings, so the crystal may be unstable against one.", "The hull is built from a list of measured and predicted phases of these elements, in the same method. Most of those were relaxed by a learned potential and then loosely by DFT, which in a few left the potential's cell as it was.", "In our tests the cohesive energies of 22 transition metals missed by 0.4 eV per atom on average, and a compound carries its elements' errors in proportion.", "The states at the Fermi level are averaged over about 0.1 eV.", "A label such as Ga1 counts that element's sites, in the structure's order.", "The formation energy is relative to fcc Ag, α-Ga and fcc Al.", "Our list of phases has no other structure of this formula, so none was compared."], "caution": "Some of these results are doubtful; see the notes after them.", "structure": {"cell": {"a": 3.009, "c": 25.9}, "sites": [["Ag", "3a", 0, 0, 0], ["Ga", "3a", 0, 0, 0.2481], ["Ga", "3a", 0, 0, 0.4177], ["Al", "3a", 0, 0, 0.8331]], "relaxed_in": "r²SCAN", "before_relaxation": {"source": "a calculated one from the Alexandria database", "space_group": "R3m", "cell": {"a": 3.061, "c": 26.048}, "sites": [["Ag", "3a", 0, 0, 0], ["Ga", "3a", 0, 0, 0.2475], ["Ga", "3a", 0, 0, 0.4184], ["Al", "3a", 0, 0, 0.8331]]}}, "values": {"formation_energy_eV_per_atom": 0.071, "energy_above_hull_meV_per_atom": 92, "cohesive_energy_eV_per_atom": 2.96, "band_gap_eV": 0.0, "states_at_fermi_level_per_eV_per_atom": 0.35, "unenhanced_sommerfeld_coefficient_mJ_per_K2_per_mol_of_atoms": 0.83, "density_g_per_cm3": 6.73, "volume_Å3_per_atom": 16.92, "magnetic_order": "none", "dimensions_of_bonding": 3, "is_polar": true, "nearest_neighbours_Å": {"Ga–Al": 2.74, "Ag–Ga": 2.79}, "neighbours": {"Ag": "6 Ga (3 at 2.79 and 3 at 2.81 Å) and 6 Ag at 3.01 Å [anticuboctahedron]", "Ga1": "3 Al at 2.74 Å, 3 Ag at 2.81 Å and 6 Ga at 3.01 Å [anticuboctahedron]", "Ga2": "3 Al at 2.75 Å, 3 Ag at 2.79 Å and 6 Ga at 3.01 Å [cuboctahedron]", "Al": "6 Ga (3 at 2.74 and 3 at 2.75 Å) and 6 Al at 3.01 Å [cuboctahedron]"}, "lowest_mixture_of_other_formulas": [{"formula": "AgAl", "space_group": "Pmmn", "share_of_atoms": 0.5, "formation_energy_eV_per_atom": -0.043, "structure_is_from": "Alexandria"}, {"formula": "Ga", "share_of_atoms": 0.5}], "energy_above_that_mixture_meV_per_atom": 92}, "notes_on_the_results": {"notes": ["In a separate calculation of its elastic constants at 0 K, a strain lowered the structure's energy, so it came out mechanically unstable. These values are for it undistorted.", "No moments survive from a start with parallel spins."]}, "run_times": {"relaxation_and_ground_state": ["The learned potential PET-MAD, first guess at the structure, which DFT may not use (4 atoms): 12 s on 4 vCPUs (AMD EPYC).", "r²SCAN single point, 3 runs (4 atoms): from 5 s (432 k-points, light settings) to 7 s (432 k-points, spin-polarised, light settings) on 4 vCPUs (AMD EPYC), summing to 18 s.", "r²SCAN relaxation (4 atoms, 675 k-points, 16 steps): 23 s on 4 vCPUs (AMD EPYC).", "r²SCAN relaxation (4 atoms, 3,456 k-points, 12 steps): 30 s on 16 vCPUs (AMD EPYC).", "r²SCAN single point with band energies (4 atoms, 784 k-points, bands at 338 k-points): 19 s on 4 vCPUs (AMD EPYC).", "Together these used 13 vCPU-minutes."]}}